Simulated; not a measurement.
{"formula": "MnFe3V2(PO4)6", "space_group": "P1", "property": "relaxed structure and formation energy", "method": {"name": "r²SCAN+U (U = 1.7 eV on Mn, 2.5 eV on Fe and 1 eV on V)", "program": "dft", "known_error": "On oxides and halides with a U in our tests, it missed measured formation enthalpies by 0.03 eV per atom and volumes by 1% on average. Its competing phases and elements may have used any of our builds. Put on one zero, their energies agreed within 0.13 meV per atom in nine of ten, but about one magnetic run in fifty ended in another state."}, "notes": ["A learned potential took the relaxation's first steps, and DFT finished it. No distortion of lower symmetry was looked for, except any that an order of spins or orbitals brings, so the crystal may be unstable against one.", "The hull is built from a list of measured and predicted phases of these elements, in the same method. Most of those were relaxed by a learned potential and then loosely by DFT, which in a few left the potential's cell as it was.", "The energies of the metals with a U, and of O₂, F₂ and Cl₂, each have a shift that is fitted to measured formation enthalpies.", "A label such as Fe1 counts that element's sites, in the structure's order.", "The formation energy is relative to Mn's fitted energy, Fe's fitted energy, V's fitted energy, black P (measured enthalpies usually start from red P or else from white P, which lies higher) and O₂'s fitted energy.", "In our tests on oxides, the gap in r²SCAN with a U missed measured ones by 0.5 eV on average, and was about as often too wide as too narrow.", "r²SCAN+U can choose the wrong magnetic order, or give one to a crystal that really has none.", "With a U, an order of the d orbitals can distort a crystal far more than it really does."], "caution": "Some of these results are doubtful; see the notes after them.", "values": {"formation_energy_eV_per_atom": -2.298, "energy_above_hull_meV_per_atom": 54, "band_gap_eV": 1.49, "gap_is_direct": false, "least_direct_gap_eV": 1.51, "density_g_per_cm3": 3.48, "volume_Å3_per_atom": 11.86, "magnetic_order": "ferrimagnetic", "kind_of_order_is_decided_in_this_method": true, "net_moment_μB_per_formula_unit": 1.0, "dimensions_of_bonding": 3, "is_polar": true, "nearest_neighbours_Å": {"P–O": 1.49, "Mn–O": 1.87, "Fe–O": 1.89, "V–O": 1.97}, "neighbours": {"Mn": "6 O (5 at 1.87 to 2.01 and 1 at 2.27 Å) [MnO₆ octahedron, uneven bonds, angles 75 to 102°]", "Fe1, Fe2 and Fe3": "6 O at 1.89 to 2.19 Å [FeO₆ octahedron, uneven bonds, angles 74 to 104°]", "V1 and V2": "6 O at 1.97 to 2.14 Å [VO₆ octahedron, angles 72 to 106°]", "P1, P2, P3, P4, P5 and P6": "4 O at 1.49 to 1.57 Å", "O1, O5 and O20": "1 P at 1.49 to 1.52 Å and 1 Mn at 1.87 to 2.01 Å (P–O–Mn 149 to 152°)", "O2": "1 P at 1.56 Å, 1 V at 1.97 Å (P–O–V 150°) and 1 Mn at 2.27 Å", "O3, O6, O7, O10, O11, O14, O15, O19 and O23": "1 P at 1.55 to 1.57 Å, 1 V at 2.02 to 2.13 Å and 1 Fe at 2.06 to 2.19 Å", "O4, O8, O9, O12, O13, O16, O17, O21 and O24": "1 P at 1.51 Å and 1 Fe at 1.89 to 1.92 Å (P–O–Fe 146 to 153°)", "O18 and O22": "1 P at 1.57 Å, 1 Mn at 1.98 Å and 1 V at 2.13 to 2.14 Å"}, "shortest_distances_of_other_pairs_Å": {"Mn–V": 2.93, "Fe–V": 2.93}, "lowest_mixture_of_other_formulas": [{"formula": "FePO4", "space_group": "P-1", "share_of_atoms": 0.5, "formation_energy_eV_per_atom": -2.197, "structure_is_from": "the Materials Project"}, {"formula": "VPO4", "space_group": "Cmcm", "share_of_atoms": 0.167, "formation_energy_eV_per_atom": -2.574, "structure_is_from": "the Materials Project"}, {"formula": "Mn(VO)2(PO4)2", "space_group": "P2_1/c", "share_of_atoms": 0.139, "formation_energy_eV_per_atom": -2.49, "structure_is_by_analogy": true}, {"formula": "Mn2P2O7", "space_group": "P2_1/c", "share_of_atoms": 0.102, "formation_energy_eV_per_atom": -2.459, "structure_is_from": "the Materials Project"}, {"formula": "VP2O7", "space_group": "P-1", "share_of_atoms": 0.093, "formation_energy_eV_per_atom": -2.462, "structure_is_from": "Alexandria"}], "energy_above_that_mixture_meV_per_atom": 54}, "structure": {"cell": {"a": 8.224, "b": 8.346, "c": 8.454, "alpha": 61.13, "beta": 62.06, "gamma": 62.22}, "sites": [["Mn", "1a", 0, 0, 0], ["Fe", "1a", 0.2168, 0.206, 0.2048], ["Fe", "1a", 0.5085, 0.4968, 0.5016], ["Fe", "1a", 0.7171, 0.7073, 0.7038], ["V", "1a", 0.3616, 0.3531, 0.3539], ["V", "1a", 0.8625, 0.8513, 0.851], ["P", "1a", 0.1122, 0.3993, 0.8061], ["P", "1a", 0.3145, 0.898, 0.5992], ["P", "1a", 0.4053, 0.8077, 0.1022], ["P", "1a", 0.6126, 0.305, 0.9039], ["P", "1a", 0.81, 0.1028, 0.4036], ["P", "1a", 0.9121, 0.6046, 0.3052], ["O", "1a", 0.0401, 0.2402, 0.8499], ["O", "1a", 0.1082, 0.9076, 0.7459], ["O", "1a", 0.1171, 0.4514, 0.2883], ["O", "1a", 0.1863, 0.3574, 0.9596], ["O", "1a", 0.2492, 0.8532, 0.026], ["O", "1a", 0.2647, 0.4168, 0.605], ["O", "1a", 0.3027, 0.1032, 0.4466], ["O", "1a", 0.3628, 0.9603, 0.1757], ["O", "1a", 0.3674, 0.7456, 0.5206], ["O", "1a", 0.4175, 0.6034, 0.2571], ["O", "1a", 0.4579, 0.2876, 0.1033], ["O", "1a", 0.4646, 0.8539, 0.6819], ["O", "1a", 0.5437, 0.347, 0.7466], ["O", "1a", 0.6044, 0.2584, 0.4222], ["O", "1a", 0.6109, 0.7936, 0.9504], ["O", "1a", 0.6867, 0.4603, 0.8627], ["O", "1a", 0.7572, 0.5318, 0.3398], ["O", "1a", 0.7706, 0.1021, 0.9176], ["O", "1a", 0.7981, 0.9468, 0.6065], ["O", "1a", 0.8441, 0.0313, 0.2561], ["O", "1a", 0.8676, 0.6706, 0.4628], ["O", "1a", 0.9268, 0.7648, 0.1035], ["O", "1a", 0.956, 0.6013, 0.7918], ["O", "1a", 0.967, 0.1789, 0.3593]], "relaxed_in": "r²SCAN+U (U = 1.7 eV on Mn, 2.5 eV on Fe and 1 eV on V)", "before_relaxation": {"source": "a calculated one from the Materials Project", "space_group": "R3", "cell": {"a": 8.665, "c": 20.436}, "sites": [["Mn", "3a", 0, 0, 0], ["Fe", "3a", 0, 0, 0.2074], ["Fe", "3a", 0, 0, 0.5005], ["Fe", "3a", 0, 0, 0.7079], ["V", "3a", 0, 0, 0.3548], ["V", "3a", 0, 0, 0.8548], ["P", "9b", 0.0009, 0.2985, 0.1039], ["P", "9b", 0.0365, 0.6668, 0.2706], ["O", "9b", 0.0082, 0.8309, 0.2819], ["O", "9b", 0.01, 0.1774, 0.7826], ["O", "9b", 0.013, 0.8077, 0.6656], ["O", "9b", 0.0145, 0.2048, 0.1649], ["O", "9b", 0.1327, 0.4568, 0.7081], ["O", "9b", 0.1428, 0.6796, 0.2096], ["O", "9b", 0.1661, 0.4917, 0.0939], ["O", "9b", 0.1666, 0.6792, 0.5906]]}}, "notes_on_the_results": {"notes": ["The crystal's relaxation began in space group R3 with 36 atoms in the primitive cell, and didn't keep that symmetry.", "Through its 6 O, Mn shares a face with 1 V, and corners with 6 P. Through its 6 O, each Fe shares a face with 1 V, and corners with 6 P. Through its 6 O, V1 shares faces with 2 Fe, and corners with 6 P. Through its 6 O, V2 shares faces with 1 Mn and 1 Fe, and corners with 6 P. Through its 4 O, each P shares corners with 1 Mn, 3 Fe and 2 V.", "The FePO₄ in the mixture lies 17 meV per atom below a measured form, which is in space group P3_121 (COD 1518115).", "No other structure of this formula was found to lie lower.", "Occupations of the d shells' natural orbitals, out of 1 for each spin, with U = 2.5 eV on Fe and 1.7 eV on Mn and 1 eV on V: Mn, majority 0.99 × 4, 0.39 and minority 0.22, 0.15, 0.09, 0.07, 0.06; Fe1, majority 1.00, 0.99 × 4 and minority 0.22, 0.21, 0.11 × 2, 0.08; Fe2, majority 1.00, 0.99 × 4 and minority 0.22, 0.21, 0.11, 0.10, 0.08; Fe3, majority 1.00, 0.99 × 4 and minority 0.22, 0.21, 0.11, 0.10, 0.08. Other sites are left out.", "The electrons with a U may settle in several states, and this is the lowest that a search found in this cell. The orbitals with a U have less symmetry than the starting structure, and the atoms were free to follow.", "The band gap is indirect, from the zone-boundary point k = (0, 0.5, 0) to the zone-boundary point k = (0, 0.5, 0.5). Both edges of the gap belong to the minority spin. The least direct gap within one spin lies at a point near k = (0.02, 0.33, 0.31). Here k is in the reciprocal axes of the conventional cell."]}, "run_times": {"relaxation_and_ground_state": ["The learned potential PET-OMat, first guess at the structure, which DFT may not use (36 atoms): 12 s on 4 vCPUs (Intel Xeon).", "r²SCAN+U single point, 5 runs (36 atoms, 3×3×3 k-mesh, spin-polarised): 25 s to 3.2 min each on 16 vCPUs (AMD EPYC), summing to 12 min.", "r²SCAN+U search for the lowest filling of the orbitals, 3 runs (36 atoms, spin-polarised, light settings): from 90 s (8 k-points) to 30 min (9 k-points) on 4 vCPUs (AMD EPYC), summing to 42 min.", "r²SCAN+U single point, 62 runs (spin-polarised): from 21 s (36 atoms, 3×3×3 k-mesh, light settings) to 3.4 min (72 atoms, 72 k-points) on 16 vCPUs, summing to 42 min.", "r²SCAN+U relaxation, 9 runs (spin-polarised): from 2.1 min (36 atoms, 3×3×3 k-mesh, 9 steps) to 9.1 min (72 atoms, 72 k-points, 6 steps) on 16 vCPUs (AMD EPYC), summing to 40 min.", "r²SCAN+U single point with band energies, 3 runs (36 atoms, 144 k-points, spin-polarised): from 2.8 min (bands at 67 k-points) to 3.4 min (bands at 120 k-points) on 16 vCPUs (AMD EPYC), summing to 9.0 min.", "Together these used 30 vCPU-hours."]}}